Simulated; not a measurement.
{"formula": "LiNpSn2Br8", "space_group": "P2/m", "property": "Mössbauer parameters", "of": {"nucleus": "119Sn"}, "method": {"name": "r²SCAN", "program": "dft", "known_error": "In our tests its isomer shifts missed 27 measured ones by 0.12 mm/s on average, and its splittings were typically a quarter off, and too large for tin(II)."}, "notes": ["The parameters are for atoms at rest. Velocities are for the γ ray of 23.87 keV. They are calculated without the U, on the structure and in the magnetic order that r²SCAN+U gave. The splitting has the sign of eQVzz, for the excited level's tabulated quadrupole moment Q of −132 mb (Stone, IAEA, INDC(NDS)-0833, 2021).", "The hyperfine field rests on the calculated magnetic order, leaves out its orbital and dipolar parts, and isn't given as a value. At Sb in Pd₂MnSb it was 15% too large (Phys. Rev. C 13, OSTI 7362589).", "The isomer shift is against CaSnO₃ or SnO₂, from the density at the nucleus by a straight line that is fitted to the measured shifts of 27 sites. How well it ranks similar crystals hasn't been tested.", "Spin–orbit coupling is left out, which can move the gradients at and beside Np and Sn. In our tests it moved some heavy elements' by next to nothing, and Bi's in Bi₂Se₃ by over half.", "The gradients are those of the magnetic state, whose order, uneven filling of the orbitals or slight distortion can give a site a gradient or an asymmetry that the structure's symmetry forbids.", "Where the asymmetry is near 1, the signs and Vzz's axis say little.", "The remaining notes are on the crystal's structure and ground state.", "The ground state's moments on neptunium are the spins alone, without the orbital moments that spin–orbit coupling brings. The real moments on neptunium, and their order, may be quite different, or they may vanish.", "With spin–orbit coupling a gap in r²SCAN+U is usually too narrow, so it needn't be nearer the real one than the gap without.", "r²SCAN+U can choose the wrong magnetic order, or give one to a crystal that really has none."], "caution": "The crystal's structure or ground state is in some doubt; see the notes after the results.", "structure": {"cell": {"a": 6.722, "b": 8.509, "c": 7.158, "beta": 92.54}, "sites": [["Li", "1a", 0, 0, 0], ["Np", "1b", 0, 0.5, 0], ["Sn", "2l", 0.5, 0.2383, 0.5], ["Br", "2m", 0.2633, 0, 0.6566], ["Br", "2n", 0.2363, 0.5, 0.671], ["Br", "4o", 0.2334, 0.2351, 0.1502]], "relaxed_in": "r²SCAN+U (U = 1 eV on Np)", "starting_structure": "a calculated one from the Alexandria database"}, "values": {"sites": {"Sn": {"isomer_shift_mm_per_s": 4.18, "quadrupole_splitting_mm_per_s": -0.42, "Vzz_1e21_V_per_m2": 4.46, "asymmetry": 0.91, "Vzz_axis": "towards a neighbouring Br", "contact_hyperfine_field_T": null}}}, "ground_state": {"method": "r²SCAN+U", "program": "dft", "energy_above_hull_meV_per_atom": 48, "magnetic_order": "ferromagnetic", "kind_of_order_is_decided_in_this_method": false}, "notes_on_the_results": {"notes": ["At Sn the calculation gives a contact hyperfine field of −2.9 T, counted as positive along the crystal's net spin moment.", "By Löwdin's projections, Sn's valence shell holds 1.95 s and 1.41 p electrons, of which the p orbital along the axis of Vzz holds 0.45 electrons, and the two across it 0.48 each on average. These counts move charge from anions to cations, so they compare only between sites with like neighbours, and to about 0.03 electron. In our tests an imbalance of under 0.2 electron followed the gradient poorly. In a few test crystals an s electron was worth about +3.6 mm/s of shift, and a p electron −0.4.", "The remaining notes are on the crystal's structure and ground state.", "The magnetic order is undecided, since the lowest states are too close to rank with confidence.", "The gap depends on the order: in r²SCAN+U and on the same k-points, another state, with opposed spins and no net moment, has a gap that is 0.12 eV wider.", "The electrons with a U may settle in several states, and this is the lowest that a search found in this cell."]}, "run_times": {"this_property": ["r²SCAN single point (12 atoms, 24 k-points, spin-polarised): 1.9 min on 4 vCPUs (Intel Xeon).", "r²SCAN single point, 2 runs (12 atoms, 96 k-points, spin-polarised): 78 s to 2.0 min each on 16 vCPUs (Intel Xeon).", "r²SCAN single point with electric field gradients (12 atoms, 96 k-points, spin-polarised): 87 s on 16 vCPUs (Intel Xeon).", "Together these used 84 vCPU-minutes."]}}